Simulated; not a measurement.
{"formula": "Eu2B5O9Cl", "space_group": "Pnn2", "property": "magnetic ordering temperature, exchange couplings and magnons", "method": {"name": "r²SCAN+U (U = 5.4 eV on Eu) linear response, with a classical Monte Carlo", "program": "The DFT code and UppASD 6.0.2", "known_error": "It gave 0.5 to 2.9 times the measured one, and came within a quarter for none."}, "notes": ["These values belong to the calculated collinear order, which may well not be the real one, and another order would have others.", "The spins are turned slightly, with all the electrons free to relax, and the energy is mapped on E = −Σ J e·e over pairs of unit vectors, so a positive J favours parallel spins.", "The model leaves out anisotropy, which can hold a collinear order against a small gain.", "The Curie–Weiss temperature is much rougher than an ordering temperature, and can have the wrong sign where couplings compete.", "A coupling's neighbours are the number of such pairs that an atom of its first site has, on average.", "With the same couplings, quantum spins S would have mean-field and Curie–Weiss temperatures (S + 1)/S times as large as these classical ones.", "The model leaves out the spins' dipolar energy, which matters where they order at a few kelvin.", "With a U the couplings and magnons may still be too strong. Classical spins order too low, which can hide that in the temperature.", "An element's sites are numbered as they come in the structure.", "The remaining notes are on the crystal's structure and ground state.", "r²SCAN can make the volume of a compound of divalent Eu 5% too small.", "r²SCAN puts europium's filled 4f states too high, so the real gap may be much wider than r²SCAN's.", "r²SCAN can choose the wrong magnetic order, or give one to a crystal that really has none."], "caution": "Some of these results are doubtful; see the notes after them.", "structure": {"cell": {"a": 11.285, "b": 11.379, "c": 6.507}, "sites": [["Eu", "4c", 0.0496, 0.2475, 0], ["Eu", "4c", 0.2406, 0.4729, 0.3389], ["B", "4c", 0.001, 0.7464, 0.4689], ["B", "4c", 0.1744, 0.7265, 0.696], ["B", "4c", 0.1999, 0.8134, 0.344], ["B", "4c", 0.2204, 0.2074, 0.5274], ["B", "4c", 0.2328, 0.037, 0.3032], ["O", "4c", 0.0462, 0.7134, 0.6536], ["O", "4c", 0.0715, 0.79, 0.3163], ["O", "4c", 0.1167, 0.2686, 0.4264], ["O", "4c", 0.179, 0.7548, 0.9139], ["O", "4c", 0.2088, 0.0777, 0.495], ["O", "4c", 0.228, 0.2209, 0.7477], ["O", "4c", 0.2297, 0.9236, 0.2415], ["O", "4c", 0.2275, 0.8178, 0.5651], ["O", "4c", 0.2363, 0.6149, 0.649], ["Cl", "2a", 0, 0, 0.8934], ["Cl", "2b", 0, 0.5, 0.1437]], "relaxed_in": "r²SCAN", "starting_structure": "a measured one from the Crystallography Open Database"}, "values": {"curie_temperature_K": null, "mean_field_temperature_K": null, "curie_weiss_temperature_K": 2.5, "model_keeps_the_order": false, "magnon_bandwidth_meV": null, "mean_spins_with_what_they_induce_μB": {"Eu1": 7.0, "Eu2": 7.0}, "chief_couplings": [{"pair": "Eu1–Eu2", "distance_Å": 4.01, "neighbours": 1, "J_meV": 0.27}, {"pair": "Eu1–Eu2", "distance_Å": 4.06, "neighbours": 1, "J_meV": 0.24}, {"pair": "Eu1–Eu2", "distance_Å": 5.07, "neighbours": 1, "J_meV": 0.08}, {"pair": "Eu2–Eu2", "distance_Å": 5.47, "neighbours": 1, "J_meV": 0.07}, {"pair": "Eu2–Eu2", "distance_Å": 5.89, "neighbours": 1, "J_meV": -0.06}, {"pair": "Eu1–Eu1", "distance_Å": 5.85, "neighbours": 1, "J_meV": 0.04}]}, "ground_state": {"method": "r²SCAN", "program": "dft", "energy_above_hull_meV_per_atom": 0, "magnetic_order": "ferromagnetic"}, "notes_on_the_results": {"notes": ["Europium's couplings are weak, so they can be sensitive to the PAW data, to the U, and to the orbitals on which that acts, which here are orthogonalised pseudo-atomic ones.", "In this calculation it is an insulator.", "All of one atom's couplings add up to: Eu1 +0.63, Eu2 +0.64 meV. The model fades them out between 7 and 14 Å, and each sum is of the faded ones, though the chief couplings are given whole.", "Cooled in UppASD, the model ends in another collinear order, 0.02 meV per spin below this order. That gain is 5.0% of the cooled state's energy. In that state the Eu1–Eu1 pairs at 5.74 Å that are parallel in this order have a mean cosine of −1.00, and the Eu2–Eu2 pairs at 5.89 Å that are parallel in this order have a mean cosine of −1.00.", "In a classical Monte Carlo (UppASD) the cooled state orders at 1.3 K, against 2.6 K in mean field. Since that state isn't the collinear order that was calculated, neither of its temperatures is given as a value. Couplings from small turns may not hold so far from the calculated order, so they suggest only that turning some spins would lower it.", "The response is on a k-mesh of 45 points, with a smearing of 0.05 eV."]}, "run_times": {"this_property": ["r²SCAN+U single point (68 atoms, 16 k-points, spin-polarised, light settings): 28 s on 16 vCPUs (AMD EPYC).", "r²SCAN+U single point with exchange couplings (68 atoms, 45 k-points, spin-polarised): 30 min on 60 vCPUs (Intel Xeon).", "UppASD, classical Heisenberg Monte Carlo temperature scan with the model's ground state (8 spins and 452 couplings per cell, supercells of some thousands of spins): 2.5 min on 2 vCPUs (AMD EPYC).", "Together these used 31 vCPU-hours."]}}